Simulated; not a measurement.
{"formula": "Ca2Ir3In5", "space_group": "Cmc2_1", "property": "electric field gradients and quadrupole couplings", "method": {"name": "r²SCAN", "program": "dft", "known_error": "These runs use's own PAW data, which differ from the ground state's."}, "notes": ["The gradients are for atoms at rest. Vzz is the tensor's principal value of largest size. A coupling is the size of eQVzz/h, for the isotope's tabulated quadrupole moment Q (Stone, IAEA, INDC(NDS)-0833, 2021). A site's number counts its element's sites in the structure's order.", "Spin–orbit coupling is left out, which can move the gradients at and beside Ir and In. In our tests it moved some heavy elements' by next to nothing, and Bi's in Bi₂Se₃ by over half."], "caution": "Some of these results are doubtful; see the notes after them.", "values": {"sites": {"Ca1": {"Vzz_1e21_V_per_m2": 1.13, "asymmetry": 0.88, "isotope": "43Ca", "quadrupole_coupling_size_MHz": 1.11, "highest_NQR_line_MHz": 0.219}, "Ca2": {"Vzz_1e21_V_per_m2": 3.09, "asymmetry": 0.38, "isotope": "43Ca", "quadrupole_coupling_size_MHz": 3.05, "highest_NQR_line_MHz": 0.643}, "Ir1": {"Vzz_1e21_V_per_m2": 9.12, "asymmetry": 0.59, "Vzz_axis": "towards a neighbouring Ca", "isotope": "191Ir", "quadrupole_coupling_size_MHz": 180, "highest_NQR_line_MHz": 95.0}, "Ir2": {"Vzz_1e21_V_per_m2": -6.64, "asymmetry": 0.82, "Vzz_axis": "along a", "isotope": "191Ir", "quadrupole_coupling_size_MHz": 131, "highest_NQR_line_MHz": 72.5}, "Ir3": {"Vzz_1e21_V_per_m2": -9.05, "asymmetry": 0.51, "Vzz_axis": "at 64° to its shortest bond (to In)", "isotope": "191Ir", "quadrupole_coupling_size_MHz": 179, "highest_NQR_line_MHz": 93.1}, "In1": {"Vzz_1e21_V_per_m2": 14.7, "asymmetry": 0.35, "isotope": "115In", "quadrupole_coupling_size_MHz": 274, "highest_NQR_line_MHz": 45.2}, "In2": {"Vzz_1e21_V_per_m2": -5.54, "asymmetry": 0.7, "isotope": "115In", "quadrupole_coupling_size_MHz": 103, "highest_NQR_line_MHz": 16.5}, "In3": {"Vzz_1e21_V_per_m2": 12.1, "asymmetry": 0.09, "isotope": "115In", "quadrupole_coupling_size_MHz": 225, "highest_NQR_line_MHz": 37.5}, "In4": {"Vzz_1e21_V_per_m2": -13.8, "asymmetry": 0.39, "isotope": "115In", "quadrupole_coupling_size_MHz": 257, "highest_NQR_line_MHz": 42.4}, "In5": {"Vzz_1e21_V_per_m2": 6.86, "asymmetry": 0.98, "isotope": "115In", "quadrupole_coupling_size_MHz": 128, "highest_NQR_line_MHz": 19.6}}}, "structure": {"cell": {"a": 4.444, "b": 26.326, "c": 7.341}, "sites": [["Ca", "4a", 0, 0.0254, 0], ["Ca", "4a", 0, 0.3257, 0.0789], ["Ir", "4a", 0, 0.1099, 0.755], ["Ir", "4a", 0, 0.2715, 0.5864], ["Ir", "4a", 0, 0.4528, 0.7833], ["In", "4a", 0, 0.0966, 0.3819], ["In", "4a", 0, 0.2068, 0.8784], ["In", "4a", 0, 0.2102, 0.2896], ["In", "4a", 0, 0.3754, 0.5255], ["In", "4a", 0, 0.4487, 0.1681]], "relaxed_in": "r²SCAN", "starting_structure": "a calculated one from the Alexandria database"}, "ground_state": {"method": "r²SCAN", "program": "dft", "energy_above_hull_meV_per_atom": 43, "magnetic_order": "none"}, "notes_on_the_results": {"notes": ["By Löwdin's projections in the DFT code, Ir1's d orbitals hold 8.32 electrons, and dxy + dx²−y² − (dxz + dyz)/2 − dz² is −0.14, with z along the axis of Vzz; Ir2's d orbitals hold 8.29 electrons, and dxy + dx²−y² − (dxz + dyz)/2 − dz² is 0.00, with z along the axis of Vzz; Ir3's d orbitals hold 8.31 electrons, and dxy + dx²−y² − (dxz + dyz)/2 − dz² is +0.03, with z along the axis of Vzz. These counts move charge from anions to cations, so they compare only between sites with like neighbours, and to about 0.03 electron. A positive imbalance makes Vzz more positive, but uneven p orbitals, which aren't counted, often outweigh it.", "The gradient at Ir1, Ir2 and Ir3 is less sure than the known error says.", "At Ca1, Ca2, In1, In2, In3, In4 and In5, a coarser mesh of k-points may change the gradient by up to a quarter, or by 0.04 × 10²¹ V/m² where it is small.", "Where the asymmetry is near 1, Vzz's sign and axis say little."]}, "run_times": {"this_property": ["r²SCAN single point with electric field gradients (20 atoms, 450 k-points): 4.7 min on 4 vCPUs (Intel Xeon).", "r²SCAN single point with electric field gradients on a coarser k-mesh as a check (20 atoms, 288 k-points): 4.7 min on 4 vCPUs (Intel Xeon).", "r²SCAN single point (20 atoms, 288 k-points): 96 s on 16 vCPUs (Intel Xeon).", "Together these used 63 vCPU-minutes."]}}